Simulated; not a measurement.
{"formula": "KPbCoCl5", "space_group": "C2/c", "property": "effective masses", "method": {"name": "r²SCAN+U+rVV10 without spin–orbit coupling or phonons, as the bare bands' conductivity masses, averaged over each edge's carriers at 300 K", "program": "The DFT code and BoltzTraP2 26.3.1"}, "notes": ["A carrier's mass is the harmonic mean over directions.", "The distance to the next band is the least at one k-point, among the states within 0.1 eV of the edge.", "Spin–orbit coupling on its heavy atoms can change the masses markedly.", "The moments are held in their order, which a real crystal may have lost at 300 K. Another order, even of nearly the same energy, can halve or double a heavy mass.", "Values are capped at 50 mₑ. A heavier mass is only rough, and the interpolation's noise can make it far too light.", "These masses can depend strongly on the U, and with the same U two codes differed by a quarter in one of our tests. Real carriers in such a crystal may hop as small polarons, which are left out.", "Coordinates of k are in the reciprocal axes of the conventional cell.", "The remaining notes are on the crystal's structure and ground state.", "In our tests on five chlorides and bromides, the gap in r²SCAN with a U was up to 1.5 eV too narrow.", "With spin–orbit coupling a gap in r²SCAN+U+rVV10 is usually too narrow, so it needn't be nearer the real one than the gap without.", "r²SCAN+U+rVV10 can choose the wrong magnetic order, or give one to a crystal that really has none."], "caution": "Some of these results are doubtful; see the notes after them.", "values": {"electron_mass_mₑ": 18, "electron_masses_by_direction_mₑ": {"along b": 10, "at 6° from a": 18, "at 6° from the normal to the ab plane": "over 50"}, "electron_density_of_states_mass_mₑ": 12, "effective_density_of_conduction_states_at_300_K_per_cm3": 1.1e+21, "conduction_bottom_at": "zone-boundary point k = (0, 1, 0)", "distance_to_the_next_conduction_band_of_its_spin_eV": 0.0, "hole_mass_mₑ": 2.6, "hole_masses_by_direction_mₑ": {"at 4° from c": 1.0, "along b": 7.2, "at 4° from the normal to the bc plane": 16}, "hole_density_of_states_mass_mₑ": 4.5, "effective_density_of_valence_states_at_300_K_per_cm3": 2.4e+20, "valence_top_at": "zone-boundary point k = (0, 1, 0)", "distance_to_the_next_valence_band_of_its_spin_eV": 0.11}, "structure": {"cell": {"a": 8.876, "b": 12.108, "c": 9.693, "beta": 112.74}, "sites": [["K", "4e", 0, 0.3602, 0.25], ["Pb", "4a", 0, 0, 0], ["Co", "4e", 0, 0.684, 0.25], ["Cl", "4e", 0, 0.1113, 0.25], ["Cl", "8f", 0.1351, 0.2093, 0.6421], ["Cl", "8f", 0.1639, 0.4272, 0.9408]], "relaxed_in": "r²SCAN+U+rVV10 (U = 2.3 eV on Co)", "starting_structure": "a calculated one from the Alexandria database"}, "ground_state": {"method": "r²SCAN+U+rVV10", "program": "dft", "energy_above_hull_meV_per_atom": 69, "magnetic_order": "antiferromagnetic"}, "notes_on_the_results": {"notes": ["Electrons, whose edge lies at the zone-boundary point k = (0, 1, 0): 10.3 mₑ along b, 17.7 at 6° from a and 89 at 6° from the normal to the ab plane, with a harmonic mean of 18.2. Their density-of-states mass, with all bands and valleys, is 12.4 mₑ. At the edge's own wavevector, the next band of its spin lies 0.05 eV higher. Among the states within 0.1 eV of the edge, that vertical distance falls to zero."], "on_the_method": {"known_error": "We have no test on magnets or on bands as narrow as its electrons', whose masses depend strongly on the functional and the U, and whose real carriers often hop as small polarons."}}, "run_times": {"this_property": ["r²SCAN+U+rVV10 single point with band energies, 6 runs (16 atoms, 96 k-points, spin-polarised): from 51 s (bands at 161 k-points) to 2.6 min (bands at 320 k-points) on 16 vCPUs, summing to 10 min.", "BoltzTraP2, band interpolation and Boltzmann transport (16 atoms, 10 bands, 416 irreducible k-points): 6 s on 4 vCPUs (AMD EPYC).", "Together these used 2.7 vCPU-hours."]}}